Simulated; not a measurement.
{"property": "segregation of a dopant, solute or vacancy to a planar fault", "host": "Ir", "host_structure": "fcc", "fault": "intrinsic stacking fault on (1 1 1)", "guest": "W on a site of Ir", "series": ["Guests on sites of Ir at the intrinsic stacking fault on (1 1 1) in fcc Ir"], "definition": "A segregation energy is that of the cell with the guest at a site, less that with it at the reference, 12.2 Å from the fault's middle. A negative one means that the fault binds the guest.", "method": "r²SCAN, with plane waves and PAW, in a fixed periodic cell of 132 sites, in which the faults lie 24 Å apart and the guest 9.4 Å from its images. The learned potential PET-MAD, which knows no charge, relaxed 15 starts, with the guest or its neighbours pushed off each site. r²SCAN relaxed every atom, from each ideal site, keeping each start's symmetry. The plane waves faded out smoothly about a cutoff of 570 eV, with Gaussian smearing of 0.2 eV, and energies are taken to zero width. It was relaxed on 4×4×1 k-points, and its energy is on 7×7×2. The DFT code's search for lower electronic states ran on each final structure, on the coarser mesh, and included magnetic ones. PBEsol and RPBE repeated the main sites as single points on r²SCAN's structures, at 330 and 330 eV. The structures were scaled by 0.996 for PBEsol and 1.011 for RPBE, which brings the pure host to that functional's own volume. There is no spin–orbit coupling, and no vibration or temperature. Neighbours are listed out to 3.32 Å, or to 1.22 times the nearest one's distance if that is more.", "known_errors": "No segregation energy has been checked directly. The changes that they imply in an intrinsic fault's energy missed their check against four measured alloys of Cu and Ag, with 5 to 10% of solute: all fell, as measured, but the median error was 75% (8 mJ/m²), and the three of Cu fell too far. Wider or longer cells, or denser k-meshes, moved the energies of ten substitutional solutes in nonmagnetic elemental metals by 0.005 eV (5%) on average, and at most by 0.02. Larger cells weren't tried in compounds. A search with three times the starts and no symmetry changed one of 13 cases drawn at random, none of them an interstitial, by over 0.01 eV. That was Ni in TiN, by 0.06, which can leave its site in several directions. A metal's expansion is an estimate, corrected by the finer mesh's stress and a guessed stiffness, and can differ by 0.05 Å from its relaxed structure's.", "segregation_energy_on_the_site_nearest_the_fault's_middle_eV": {"r2SCAN": -0.284, "PBEsol": -0.264, "RPBE": -0.244}, "agreement": "The methods agree on the sign. They span 0.04, or 15% of their mean size.", "sites": [{"height_ang": -1.12, "segregation_energy_eV": {"r2SCAN": -0.284, "PBEsol": -0.264, "RPBE": -0.244}, "r2SCAN": {"without_the_guest": {"stacking": "hexagonal", "neighbours_ang": "9 Ir at 2.718, 3 Ir at 2.741", "bader_charge_e": -0.02}, "neighbours_ang": "3 Ir at 2.696, 9 Ir at 2.710", "move_off_the_site_ang": 0.04, "bader_charge_e": 1.36, "segregation_on_the_coarser_mesh_eV": -0.306}}, {"height_ang": -3.34, "segregation_energy_eV": {"r2SCAN": -0.184, "PBEsol": -0.16, "RPBE": -0.154}, "r2SCAN": {"without_the_guest": {"stacking": "cubic", "neighbours_ang": "6 Ir at 2.715, 6 Ir at 2.719", "bader_charge_e": 0.02}, "neighbours_ang": "3 Ir at 2.686, 6 Ir at 2.695, 3 Ir at 2.728", "move_off_the_site_ang": 0.04, "bader_charge_e": 1.38, "segregation_on_the_coarser_mesh_eV": -0.173}}, {"height_ang": -5.55, "segregation_energy_eV": {"r2SCAN": 0.029}, "r2SCAN": {"without_the_guest": {"stacking": "cubic", "neighbours_ang": "3 Ir at 2.713, 9 Ir at 2.720", "bader_charge_e": 0.0}, "neighbours_ang": "9 Ir at 2.700, 3 Ir at 2.704", "move_off_the_site_ang": 0.0, "bader_charge_e": 1.36, "segregation_on_the_coarser_mesh_eV": 0.065}}, {"height_ang": -10.0, "segregation_energy_eV": {"r2SCAN": -0.009}, "r2SCAN": {"without_the_guest": {"stacking": "cubic", "neighbours_ang": "12 Ir at 2.719", "bader_charge_e": 0.0}, "neighbours_ang": "6 Ir at 2.699, 6 Ir at 2.704", "move_off_the_site_ang": 0.0, "bader_charge_e": 1.36, "segregation_on_the_coarser_mesh_eV": 0.011}}, {"height_ang": -12.22, "role": "the reference", "stands_at_eV": 0.0, "r2SCAN": {"without_the_guest": {"stacking": "cubic", "neighbours_ang": "12 Ir at 2.719", "bader_charge_e": 0.0}, "neighbours_ang": "6 Ir at 2.699, 6 Ir at 2.704", "move_off_the_site_ang": 0.0, "bader_charge_e": 1.36}}], "change_in_the_fault's_energy_for_each_percent_of_those_sites_mJ_per_m2": {"about": "It's an estimate for dilute guests spread at random, with no segregation. One part sums the energies on the 6 atomic planes of Ir nearest the fault, and is uncertain by about 1.4, from the reference alone. The other is from the clean fault's energies in the DFT code under biaxial strains of ±2%, as each per cent changes the lattice by +0.03%, taken as alike along all axes.", "r2SCAN": -22.5, "its_parts": {"from_the_sites": -22.0, "from_the_lattice": -0.5}}, "relaxation_volume_at_the_reference_from_the_cell's_pressure_r2SCAN_ang3": 1.3, "clean_fault_r2SCAN": {"energy_mJ_per_m2": 437, "expansion_along_the_normal_ang": 0.01, "volume_for_each_site_ang3": 14.22}, "perfect_crystal_r2SCAN": {"space_group": "Fm-3m (225)", "unstrained_cell_to_which_the_indices_refer": {"a_ang": 3.845, "b_ang": 3.845, "c_ang": 3.845, "alpha": 90.0, "beta": 90.0, "gamma": 90.0}, "bulk_modulus_at_fixed_shape_and_sites_GPa": 377}, "structures_r2SCAN": {"about": "The atoms are those nearest the guest, in Å from it, with z along the fault's normal.", "cell_ang": [[8.157, -4.709, 0.0], [0.0, 9.419, 0.0], [0.0, 0.0, 24.431]], "at_a_height_of_-1.12_ang": ["W 0.000 0.000 0.000", "Ir 1.371 0.792 2.183", "Ir 0.000 -1.583 2.183", "Ir -1.371 0.792 2.183", "Ir 1.346 0.777 -2.219", "Ir 0.000 -1.554 -2.219", "Ir -1.346 0.777 -2.219", "Ir 1.353 2.349 -0.034", "Ir 2.710 -0.003 -0.034", "Ir -1.358 -2.346 -0.034", "Ir 1.358 -2.346 -0.034", "Ir -2.710 -0.003 -0.034", "Ir -1.353 2.349 -0.034", "Ir -2.723 -1.572 2.218", "Ir 2.723 -1.572 2.218", "Ir 0.000 3.145 2.218", "Ir -2.721 -1.571 -2.248", "Ir 2.721 -1.571 -2.248", "Ir 0.000 3.142 -2.248", "Ir 0.000 0.000 4.421", "Ir 1.362 -3.924 2.211", "Ir -2.718 3.141 2.211", "Ir 4.078 2.354 -0.035", "Ir 0.000 -4.709 -0.035", "Ir -4.078 2.354 -0.035", "Ir 2.720 3.136 -2.249", "Ir 4.076 0.787 -2.249", "Ir -1.356 -3.924 -2.249", "Ir 1.356 -3.924 -2.249", "Ir -4.076 0.787 -2.249"], "at_the_reference": ["W 0.000 0.000 0.000", "Ir 1.350 2.338 0.000", "Ir 2.699 0.000 0.000", "Ir -1.350 -2.338 0.000", "Ir 1.350 -2.338 0.000", "Ir -2.699 0.000 0.000", "Ir -1.350 2.338 0.000", "Ir 1.351 0.780 -2.208", "Ir -1.351 -0.780 2.208", "Ir 1.351 -0.780 2.208", "Ir 0.000 -1.560 -2.208", "Ir 0.000 1.560 2.208", "Ir -1.351 0.780 -2.208", "Ir 2.723 1.572 2.221", "Ir -2.723 -1.572 -2.221", "Ir 0.000 -3.145 2.221", "Ir 2.723 -1.572 -2.221", "Ir -2.723 1.572 2.221", "Ir 0.000 3.145 -2.221", "Ir 1.357 0.784 4.437", "Ir -1.357 -0.784 -4.437", "Ir 0.000 -1.567 4.437", "Ir 1.357 -0.784 -4.437", "Ir -1.357 0.784 4.437", "Ir 0.000 1.567 -4.437", "Ir -4.078 -0.788 2.220", "Ir 2.721 3.138 -2.220", "Ir -2.721 -3.138 2.220", "Ir 4.078 0.788 -2.220", "Ir 4.078 2.355 0.000"]}, "run_times": ["r²SCAN relaxation of the perfect crystal, in the DFT code (1 atoms): 14 s on 8 vCPUs (AMD EPYC).", "r²SCAN relaxation of a fault, with single points of it and of the perfect crystal, in the DFT code, in which at least one calculation stopped for want of memory (11 atoms): 489 s on 16 vCPUs (AMD EPYC).", "a search of a guest's sites and forms on the learned potential PET-MAD (132 atoms): 60 s on 16 vCPUs (AMD EPYC).", "r²SCAN runs of the wide cell without a guest, in the DFT code, 2 runs (132 atoms): 136 to 470 s each on 16 vCPUs (AMD EPYC, Intel Xeon).", "r²SCAN relaxation and single point of a guest at one site, in the DFT code, 5 runs (132 atoms): 1,692 to 3,456 s each on 16 vCPUs (AMD EPYC).", "PBEsol search for the perfect crystal's volume, in the DFT code (1 atoms): 5 s on 8 vCPUs (AMD EPYC).", "PBEsol single points on r²SCAN's structures, in the DFT code, 3 runs (132 atoms): 295 to 876 s each on 16 vCPUs (AMD EPYC).", "RPBE search for the perfect crystal's volume, in the DFT code (1 atoms): 4 s on 8 vCPUs (AMD EPYC).", "RPBE single points on r²SCAN's structures, in the DFT code, 3 runs (132 atoms): 465 to 783 s each on 16 vCPUs (AMD EPYC)."]}